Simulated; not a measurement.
{"formula": "YCuAsO", "space_group": "P4/nmm", "property": "Bader charges", "method": {"name": "r²SCAN, with Bader's analysis of the density", "program": "our DFT code", "known_error": "In our tests on over 100 crystals, our DFT code's and VASP's mean charges of an element differed by 0.01 e in the median, and by about 0.3 e at most, in perchlorates, where our DFT code's match a calculation with all the electrons."}, "notes": ["A Bader charge is not an oxidation state: in a salt it's usually smaller, and in an alloy it also counts how the atoms share the space.", "Our own script averages the atoms' charges, and gives any maximum of the density on a bond between two like atoms of a non-metal or metalloid to those atoms.", "Electrons between the atoms, as in an electride, count as an atom's unless the density has a maximum there.", "The remaining notes are on the crystal's structure and ground state.", "r²SCAN binds monovalent Cu in oxides too weakly against divalent Cu and the metal, by about 0.1 eV for each Cu atom in our test against measurement. So it makes Cu₂O unstable against CuO and Cu, though the real one is stable."], "structure": {"origin_choice": 2, "cell": {"a": 3.885, "c": 8.622}, "sites": [["Y", "2c", 0.25, 0.25, 0.3719], ["Cu", "2a", 0.75, 0.25, 0], ["As", "2c", 0.25, 0.25, 0.8316], ["O", "2b", 0.75, 0.25, 0.5]], "relaxed_in": "r²SCAN", "starting_structure": "a calculated one from the Open Quantum Materials Database"}, "values": {"mean_charges_e": {"Y": 2.13, "Cu": 0.2, "As": -0.91, "O": -1.42}, "mean_basin_volumes_Å3": {"Y": 13.6, "Cu": 13.3, "As": 25.3, "O": 12.8}}, "ground_state": {"method": "r²SCAN", "program": "our DFT code", "energy_above_hull_meV_per_atom": 23, "magnetic_order": "none"}, "run_times": {"this_property": ["Our DFT code, r²SCAN single point with Bader charges (8 atoms, 648 k-points): 13 s on 4 vCPUs (AMD EPYC)."]}}